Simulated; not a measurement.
{"what": "the Si 2p XPS line, atom by atom", "series": ["the Si 2p line in this stack, by the atom's bonds and depth, with typical atoms of the commonest and the most unlike bondings", "the core lines of SiO₂ on Si(110) and of stacks of the same bonding, by the channel's share of Ge", "the Si 2p line of a film, from that of the Si₀.₇₅Ge₀.₂₅ beside it, by the film", "the Si 2p line of Si in each bonding at an interface, from that of the Si₀.₇₅Ge₀.₂₅ there, by the stack"], "stack": "SiO₂ on strained Si₀.₇₅Ge₀.₂₅(110)", "model": "The clean cell has 231 atoms and is 10.9 × 11.5 Å in the plane. It repeats 19 Å of Si₀.₇₅Ge₀.₂₅ and 12 Å of amorphous SiO₂, with no vacuum. In the plane the Si₀.₇₅Ge₀.₂₅ has r²SCAN's lattice constant of Si (a = 5.444 Å). The alloy has its share of Ge in each plane, at random, but its atoms that bond to the film's anions are all Si, and so are those that bear H. Its band edges are those of a 16-atom cell, which in r²SCAN lay within 0.06 eV (about 10% of the gap) of the mean of six random 64-atom ones. The film is one small, fully bonded network of about 2.3 g/cm³, which stands in for the glass. The channel's atoms with one, two and three bonds to O number 10, 1 and 0 at interface 1, and 10, 0 and 0 at interface 2. The cell has the bonds of a model of SiO₂ on Si(110). That is one of 48 networks that were annealed by switching bonds under a model of springs, with six H atoms on chosen sorts of site. The learned potential PET-MAD relaxed the lowest, and r²SCAN chose among eight for a low energy, a clean gap, a small field in the channel and a usual density. The cell was aged until 47 anneals and pushes with PET-MAD proposed nothing that r²SCAN put 0.01 eV lower. r²SCAN then relaxed its atoms and its period. A real interface has many local structures, and this is only one.", "method": "XPS binding energies by ΔSCF in VASP 6.6.1, with plane waves to 420 eV and PAW potentials, in the screened hybrid HSE06, the meta-GGA r²SCAN and the GGA PBEsol, each self-consistent. A binding energy is the total energy with one core electron taken from one atom, less the ground state's, with the atoms held. The valence electrons relax about the hole. The hole is spherical and has no spin, and the other core electrons are frozen, so there are no multiplets, spin–orbit splittings, satellites or widths. The structures were relaxed beforehand in our DFT code's HSE06. The runs have the one k-point (¼, ¼, ¼). The electron leaves the cell, and the hole's periodic images are removed by this study's own solution of Komsa and Pasquarello's model, with the layers' calculated optical permittivities. That leaves a lone hole at its nearest interface, with the thick layer on each side going on for ever, and with any layer of under 8.5 Å between them as it is. No layer has free carriers. The PAW files are Ge_d_GW, H, O and Si_GW. VASP's warning from BRMIX comes once, as a charged cell's run starts from neutral atoms' densities, and is harmless there. Where mixing didn't settle, a run went on by direct minimisation, and any error from FEXCP is that first try's.", "known_errors": "Against measurements, this study's HSE06 values (r²SCAN's at metals) were off on average by 0.32 eV (28.4%) in 55 shifts of atoms at interfaces or defects (with the right sign in 50 of the 51 of 0.3 eV or more), 0.33 eV (12.1%) in 16 shifts between layers (with the right sign in 16 of the 16 of 0.3 eV or more) and 0.42 eV (42% of a typical shift of 1 eV) in 38 lines counted from another element's or from a metal's Fermi level. Our marks are 25% with nine right signs in ten for each of the first two groups, and 0.5 eV for the third. By those, the first misses. Without GeO₂'s values, whose miss led us to change Ge's PAW file, the first group was 0.29 eV (26.6%) off, and the first misses. 49 more measured values have no calculated one. A measured peak's assignment to a bonding is itself often inferred, and some were measured on another shell, as Ga's and Ge's 3d. Of the shifts in the first two groups, Si's 36 were 0.20 eV (10.8%) off. As a test of the frozen core, HSE06's shifts between gas molecules were set against all-electron ΔSCF in PySCF: Si 2p was, on average over 5 shifts, 0.26 eV (12%) too large. In r²SCAN, a cell of twice the area moved six shifts in three clean stacks by up to 0.04 eV (4% of a shift of 1 eV), and a 4 × 4 mesh of k-points by up to 0.01. A shift between two layers includes this model's interface dipole. Its error can only be judged from the band offsets, which have the functional's own error too.", "conventions": "A shift is positive where the binding energy is higher, and counts from a layer's mean line in the clean stack: Si 2p from that of the Si₀.₇₅Ge₀.₂₅. A mean line is that of the layer's regular inner atoms, with their mean initial state and the mean screening of up to three of them. A shift's initial-state part is that of the core's Kohn–Sham level in the ground state, and its final-state part is the rest, which comes from how the hole is screened. Each binding energy is calculated as a difference from the same line in a gas, and put on an absolute scale by the measured Si 2p at 107.3 eV in SiH₄ (as given in Ozaki, arXiv:1607.05544, 2016). A shift uses no measured value. The valence edge of Si₀.₇₅Ge₀.₂₅ is its bulk's, at the layer's middle in the clean stack, in each functional's own bands, and a crystal's includes spin–orbit coupling. Its distance from this cell's last filled level is our DFT code's, with r²SCAN's for PBEsol. A measurement from the Fermi level is higher by that level's height over the edge. An IAO charge is an atom's charge in our DFT code's intrinsic atomic orbitals, in HSE06, without the hole. Atoms keep their numbers in the clean stack. A depth counts from the plane that divides two layers, which an interface's own atoms can lie on either side of. Both interfaces are strained Si₀.₇₅Ge₀.₂₅(110) under SiO₂.", "mean_lines": [{"line": "Si 2p", "layer": "Si₀.₇₅Ge₀.₂₅", "inner_atoms": 54, "of_which_a_hole_counts_in_the_mean": 1, "shift_eV": "the zero", "Si 2p binding energy from the valence edge of Si₀.₇₅Ge₀.₂₅, eV": {"HSE06": 99.41, "r²SCAN": 99.53, "PBEsol": 99.83}, "standard_deviation_of_their_initial_state_shifts_in_PBEsol_eV": 0.06, "slope_of_the_layer's_initial_state_shifts_along_z_in_PBEsol_eV_per_nm": 0.01, "part of the line that is screening by the other layers, in the continuum model, eV": 0.02}, {"line": "Si 2p", "layer": "amorphous SiO₂", "inner_atoms": 17, "of_which_a_hole_counts_in_the_mean": 3, "shift_eV": {"HSE06": 3.91, "r²SCAN": 4.02, "PBEsol": 3.64}, "Si 2p binding energy from the valence edge of Si₀.₇₅Ge₀.₂₅, eV": {"HSE06": 103.31, "r²SCAN": 103.55, "PBEsol": 103.47}, "standard_deviation_of_their_initial_state_shifts_in_PBEsol_eV": 0.13, "slope_of_the_layer's_initial_state_shifts_along_z_in_PBEsol_eV_per_nm": 0.03, "part of the line that is screening by the other layers, in the continuum model, eV": -0.26}], "atoms_with_a_hole": [{"atom": "Si66", "place": "8.7 Å into the Si₀.₇₅Ge₀.₂₅ from interface 1", "bonds_angstrom": {"Si68": 2.333, "Ge72": 2.376, "Ge78": 2.379, "Ge55": 2.383}, "iao_charge": 0.07, "Si 2p shift, eV": {"HSE06": 0.01, "r²SCAN": 0.02, "PBEsol": 0.02}, "parts_of_PBEsol's_shift_eV": {"initial_state": 0.07, "final_state": -0.05}}, {"atom": "Si65", "place": "8.7 Å into the Si₀.₇₅Ge₀.₂₅ from interface 1", "bonds_angstrom": {"Si70": 2.339, "Si57": 2.356, "Si75": 2.357, "Ge69": 2.386}, "iao_charge": 0.02, "Si 2p shift, eV": {"HSE06": 0.01, "r²SCAN": 0.01, "PBEsol": 0.01}, "parts_of_PBEsol's_shift_eV": {"initial_state": 0.01, "final_state": 0.0}}, {"atom": "Si74", "place": "6.7 Å into the Si₀.₇₅Ge₀.₂₅ from interface 1", "bonds_angstrom": {"Si80": 2.341, "Si92": 2.35, "Ge84": 2.382, "Ge63": 2.389}, "iao_charge": 0.05, "Si 2p shift, eV": {"HSE06": 0.03, "r²SCAN": 0.04, "PBEsol": 0.04}, "parts_of_PBEsol's_shift_eV": {"initial_state": 0.05, "final_state": -0.01}}, {"atom": "Si107", "place": "2.9 Å into the Si₀.₇₅Ge₀.₂₅ from interface 1", "bonds_angstrom": {"Si118": 2.328, "Si102": 2.329, "Si108": 2.346, "Si94": 2.352}, "iao_charge": -0.06, "Si 2p shift, eV": {"HSE06": -0.13, "r²SCAN": -0.14, "PBEsol": -0.14}, "parts_of_PBEsol's_shift_eV": {"initial_state": -0.24, "final_state": 0.1}}, {"atom": "Si112", "place": "1.0 Å into the Si₀.₇₅Ge₀.₂₅ from interface 1", "bonds_angstrom": {"O161": 1.648, "Si119": 2.343, "Si109": 2.381, "Ge101": 2.411}, "iao_charge": 0.53, "Si 2p shift, eV": {"HSE06": 0.84, "r²SCAN": 0.84, "PBEsol": 0.74}, "parts_of_PBEsol's_shift_eV": {"initial_state": 0.4, "final_state": 0.34}}, {"atom": "Si113", "place": "0.9 Å into the Si₀.₇₅Ge₀.₂₅ from interface 1", "bonds_angstrom": {"Si122": 2.335, "Si117": 2.343, "Si118": 2.359, "Ge105": 2.432}, "iao_charge": -0.2, "Si 2p shift, eV": {"HSE06": -0.19, "r²SCAN": -0.2, "PBEsol": -0.2}, "parts_of_PBEsol's_shift_eV": {"initial_state": -0.35, "final_state": 0.15}}, {"atom": "Si122", "place": "1.4 Å into the amorphous SiO₂ from interface 1", "bonds_angstrom": {"H123": 1.474, "O228": 1.619, "O189": 1.628, "Si113": 2.335}, "iao_charge": 1.2, "Si 2p shift, eV": {"HSE06": 1.9, "r²SCAN": 1.97, "PBEsol": 1.72}, "parts_of_PBEsol's_shift_eV": {"initial_state": 0.51, "final_state": 1.21}}, {"atom": "Si132", "place": "3.9 Å into the amorphous SiO₂ from interface 1", "bonds_angstrom": {"O194": 1.597, "O190": 1.6, "O180": 1.607, "O177": 1.616}, "iao_charge": 1.85, "Si 2p shift, eV": {"HSE06": 3.73, "r²SCAN": 3.83, "PBEsol": 3.46}, "parts_of_PBEsol's_shift_eV": {"initial_state": 1.12, "final_state": 2.34}}, {"atom": "Si138", "place": "5.0 Å into the amorphous SiO₂ from interface 1", "bonds_angstrom": {"O191": 1.604, "O190": 1.606, "O183": 1.619, "O201": 1.628}, "iao_charge": 1.86, "Si 2p shift, eV": {"HSE06": 4.07, "r²SCAN": 4.18, "PBEsol": 3.8}, "parts_of_PBEsol's_shift_eV": {"initial_state": 1.4, "final_state": 2.4}}, {"atom": "Si131", "place": "5.5 Å into the amorphous SiO₂ from interface 2", "bonds_angstrom": {"O203": 1.607, "O230": 1.616, "O165": 1.622, "O178": 1.626}, "iao_charge": 1.83, "Si 2p shift, eV": {"HSE06": 3.87, "r²SCAN": 3.98, "PBEsol": 3.6}, "parts_of_PBEsol's_shift_eV": {"initial_state": 1.23, "final_state": 2.37}}, {"atom": "Si126", "place": "4.3 Å into the amorphous SiO₂ from interface 2", "bonds_angstrom": {"H127": 1.462, "O208": 1.597, "O172": 1.614, "O204": 1.63}, "iao_charge": 1.58, "Si 2p shift, eV": {"HSE06": 3.11, "r²SCAN": 3.22, "PBEsol": 2.89}, "parts_of_PBEsol's_shift_eV": {"initial_state": 0.61, "final_state": 2.28}}, {"atom": "Si7", "place": "0.7 Å into the Si₀.₇₅Ge₀.₂₅ from interface 2", "bonds_angstrom": {"O174": 1.659, "Si9": 2.328, "Si18": 2.344, "Si1": 2.372}, "iao_charge": 0.51, "Si 2p shift, eV": {"HSE06": 0.77, "r²SCAN": 0.77, "PBEsol": 0.67}, "parts_of_PBEsol's_shift_eV": {"initial_state": 0.27, "final_state": 0.4}}, {"atom": "Si8", "place": "0.7 Å into the Si₀.₇₅Ge₀.₂₅ from interface 2", "bonds_angstrom": {"H124": 1.48, "Si4": 2.34, "Si9": 2.349, "Si19": 2.35}, "iao_charge": 0.01, "Si 2p shift, eV": {"HSE06": -0.18, "r²SCAN": -0.17, "PBEsol": -0.2}, "parts_of_PBEsol's_shift_eV": {"initial_state": -0.54, "final_state": 0.34}}, {"atom": "Si2", "place": "0.9 Å into the Si₀.₇₅Ge₀.₂₅ from interface 2", "bonds_angstrom": {"H125": 1.482, "Si10": 2.336, "Si5": 2.343, "Ge24": 2.352}, "iao_charge": 0.0, "Si 2p shift, eV": {"HSE06": -0.24, "r²SCAN": -0.22, "PBEsol": -0.25}, "parts_of_PBEsol's_shift_eV": {"initial_state": -0.56, "final_state": 0.31}}, {"atom": "Si21", "place": "2.5 Å into the Si₀.₇₅Ge₀.₂₅ from interface 2", "bonds_angstrom": {"Si23": 2.369, "Si10": 2.385, "Ge17": 2.389, "Si33": 2.403}, "iao_charge": -0.01, "Si 2p shift, eV": {"HSE06": 0.14, "r²SCAN": 0.13, "PBEsol": 0.11}, "parts_of_PBEsol's_shift_eV": {"initial_state": 0.09, "final_state": 0.02}}, {"atom": "Si19", "place": "2.7 Å into the Si₀.₇₅Ge₀.₂₅ from interface 2", "bonds_angstrom": {"Si15": 2.329, "Si8": 2.35, "Ge35": 2.36, "Ge20": 2.374}, "iao_charge": 0.03, "Si 2p shift, eV": {"HSE06": -0.08, "r²SCAN": -0.07, "PBEsol": -0.06}, "parts_of_PBEsol's_shift_eV": {"initial_state": -0.1, "final_state": 0.04}}, {"atom": "Si59", "place": "8.5 Å into the Si₀.₇₅Ge₀.₂₅ from interface 2", "bonds_angstrom": {"Si54": 2.346, "Si60": 2.351, "Si46": 2.352, "Si70": 2.352}, "iao_charge": 0.0, "Si 2p shift, eV": {"HSE06": -0.02, "r²SCAN": -0.03, "PBEsol": -0.03}, "parts_of_PBEsol's_shift_eV": {"initial_state": -0.06, "final_state": 0.03}}], "agreement_of_the_functionals_on_those_shifts": {"margin": 0.1, "all methods": {"on_each_atom's_sign": {"agree": 12, "disagree": 0, "too_close_to_tell": 5}, "on_each_pair's_order": {"agree": 114, "disagree": 0, "too_close_to_tell": 22}}, "r²SCAN against HSE06": {"on_each_atom's_sign": {"agree": 12, "disagree": 0, "too_close_to_tell": 5}, "on_each_pair's_order": {"agree": 117, "disagree": 0, "too_close_to_tell": 19}, "mean_difference": 0.0306, "mean_absolute_difference_as_percent_of_the_mean_size": 3.1, "mean_absolute_difference_in_changes_between_atoms_as_percent_of_their_mean_size": 3.0}, "PBEsol against HSE06": {"on_each_atom's_sign": {"agree": 12, "disagree": 0, "too_close_to_tell": 5}, "on_each_pair's_order": {"agree": 115, "disagree": 0, "too_close_to_tell": 21}, "mean_difference": -0.0859, "mean_absolute_difference_as_percent_of_the_mean_size": 8.0, "mean_absolute_difference_in_changes_between_atoms_as_percent_of_their_mean_size": 7.2}}, "PBEsol's initial-state shifts of all the Si atoms, with no hole": [{"layer": "Si₀.₇₅Ge₀.₂₅", "bonded_to": "three Ge and one Si", "atoms": 1, "mean_eV": 0.07}, {"layer": "Si₀.₇₅Ge₀.₂₅", "bonded_to": "two Ge and two Si", "atoms": 21, "mean_eV": 0.0, "range_eV": [-0.24, 0.1]}, {"layer": "Si₀.₇₅Ge₀.₂₅", "bonded_to": "two Si, one Ge and one H", "atoms": 1, "mean_eV": -0.56}, {"layer": "Si₀.₇₅Ge₀.₂₅", "bonded_to": "two Si, one Ge and one O", "atoms": 4, "mean_eV": 0.29, "range_eV": [0.15, 0.4]}, {"layer": "Si₀.₇₅Ge₀.₂₅", "bonded_to": "three Si and one Ge", "atoms": 32, "mean_eV": -0.01, "range_eV": [-0.35, 0.1]}, {"layer": "Si₀.₇₅Ge₀.₂₅", "bonded_to": "two O, one H and one Si", "atoms": 1, "mean_eV": 0.51}, {"layer": "Si₀.₇₅Ge₀.₂₅", "bonded_to": "three Si and one H", "atoms": 2, "mean_eV": -0.44, "range_eV": [-0.54, -0.35]}, {"layer": "Si₀.₇₅Ge₀.₂₅", "bonded_to": "three Si and one O", "atoms": 16, "mean_eV": 0.31, "range_eV": [0.1, 0.53]}, {"layer": "Si₀.₇₅Ge₀.₂₅", "bonded_to": "four Si", "atoms": 19, "mean_eV": -0.08, "range_eV": [-0.36, 0.11]}, {"layer": "amorphous SiO₂", "bonded_to": "three O and one H", "atoms": 1, "mean_eV": 0.61}, {"layer": "amorphous SiO₂", "bonded_to": "four O", "atoms": 30, "mean_eV": 1.24, "range_eV": [0.99, 1.59]}], "median minutes for one hole on 32 CPUs, with each functional starting from the last one's orbitals": {"PBEsol": 3.8, "r²SCAN": 5.3, "HSE06": 25.9}, "run_times": ["single points of the ground state in VASP, in PBEsol, then r²SCAN, then HSE06 (231 atoms): 2,427 s on 32 vCPUs (AMD EPYC).", "single points with a core hole in VASP, in PBEsol, then r²SCAN, then HSE06, 17 runs (231 atoms): 1,481 to 2,966 s each on 32 vCPUs (AMD EPYC, Intel Xeon)."]}